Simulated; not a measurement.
{"formula": "Sr2CuO2Cl2", "space_group": "I4/mmm", "property": "relaxed structure and ground state", "method": {"name": "PBE0", "program": "dft", "in_general": "The crystal is relaxed with density functional theory in a plane-wave PAW code, using PBE0, a hybrid functional with a quarter of exact exchange, with spin. DFT starts from a learned potential's guess (PET-MAD or PET-OMat) where that lies near the starting structure, and from the starting structure too where the guess goes far. A few collinear magnetic orders are tried wherever a moment survives, and the relaxation keeps the starting symmetry unless such an order lowers it. All this is at 0 K, for perfectly ordered crystals, without zero-point energy, spin–orbit coupling, a Hubbard U or long-range dispersion forces. Here r²SCAN relaxes each crystal first and searches its magnetic orders. PBE0 then relaxes it again on a coarser k-mesh, and its energy is corrected to the usual mesh by the change that r²SCAN shows between the two. In HSE06, where we tested it, that leaves an error of about 2 meV per atom in an insulator, and up to 20 in a metal. Where both functionals give a crystal no moments and a gap of over 0.15 eV, and r²SCAN shows that the coarser mesh displaces its structure, that is corrected in the same way."}, "structure": {"cell": {"a": 3.962, "c": 15.946}, "sites": [["Sr", "4e", 0, 0, 0.395], ["Cu", "2a", 0, 0, 0], ["O", "4c", 0, 0.5, 0], ["Cl", "4e", 0, 0, 0.1804]], "relaxed_in": "PBE0", "starting_structure": "a measured one from the Crystallography Open Database", "before_relaxation": {"space_group": "I4/mmm", "cell": {"a": 3.975, "c": 15.618}, "sites": [["Sr", "4e", 0, 0, 0.3922], ["Cu", "2a", 0, 0, 0], ["O", "4c", 0, 0.5, 0], ["Cl", "4e", 0, 0, 0.1832]]}}, "values": {"volume_Å3_per_atom": 17.88, "density_g_per_cm3": 4.53, "formation_energy_eV_per_atom": -2.232, "band_gap_eV": 3.5, "least_direct_gap_eV": 4.32, "magnetic_order": "antiferromagnetic", "net_spin_moment_μB_per_formula_unit": 0.0, "largest_atomic_spin_moment_μB": 0.68}, "measured": ["Measured at an unlisted temperature: a = 3.975 Å and c = 15.618 Å (Grande and Müller-Buschbaum, Zeitschrift für anorganische und allgemeine Chemie, 1975; COD 2002194). The relaxed volume is 1.4% larger. In the measured cell, the relaxed fractional coordinates put every atom within 0.05 Å of its measured place."], "notes_on_the_results": {"notes": ["Relaxed Sr₂CuO₂Cl₂: space group I4/mmm, 7 atoms in the primitive cell, 17.88 Å³ per atom, 4.53 g/cm³", "Neighbours: Sr has 4 O at 2.59 Å, 5 Cl (4 at 3.05 and 1 at 3.42 Å), 4 Cu at 3.26 Å and 1 Sr at 3.35 Å. Cu has 4 O at 1.98 Å and 2 Cl at 2.88 Å [CuO₄Cl₂ octahedron, uneven bonds]. O has 2 Cu at 1.98 Å (180° apart) and 4 Sr at 2.59 Å. Cl has 1 Cu at 2.88 Å and 5 Sr (4 at 3.05 and 1 at 3.42 Å). The shortest Cu–Cu distance is 3.96 Å.", "Formation energy: −2.232 eV per atom, from fcc Sr (space group Fm-3m), fcc Cu (space group Fm-3m), O₂ molecules and Cl₂ molecules.", "Magnetism: antiferromagnetic, with no net moment. Spins are opposed in all of the Cu–Cu pairs at 3.96 Å and in none at 5.60 Å. The spins form alternating (110) layers, 2.8 Å apart. The pairs that O bridges at over 140° are Cu–O–Cu at 3.96 Å (180°), all opposed. The moments within atomic spheres, whose radii are about 0.4 of each atom's shortest bond and so grow with it, are Cu ±0.68 μB. r²SCAN searched the magnetic orders from five collinear starts, and its best with opposed spins was then relaxed in PBE0, as were parallel spins. In PBE0 it lies 162 meV per Cu below them. In r²SCAN itself, the best order with opposed spins lies 78 meV per Cu below parallel spins.", "r²SCAN had relaxed the crystal to 17.68 Å³ per atom.", "Band gap (PBE0): 3.50 eV, indirect. The least direct gap is 4.32 eV. That is in the zone of the magnetic cell, which is twice as large as the crystal's primitive cell and folds its bands. On this structure r²SCAN's gap is 0.59 eV, and its least direct gap is 1.23 eV."]}, "run_times": {"this_calculation": ["r²SCAN single point, 17 runs: from 4 s (7 atoms, 64 k-points, spin-polarised) to 25 s (7 atoms, 800 k-points, spin-polarised) on 4 vCPUs, summing to 3.1 min.", "r²SCAN single point, 4 runs (14 atoms, spin-polarised): from 6 s (200 k-points) to 14 s (100 k-points, light settings) on 16 vCPUs (AMD EPYC), summing to 39 s.", "r²SCAN relaxation, 3 runs (spin-polarised, 4 steps): from 6 s (14 atoms, 72 k-points) to 7 s (7 atoms, 400 k-points) on 16 vCPUs, summing to 20 s.", "PBE0 single point, 4 runs (spin-polarised): from 13 s (7 atoms, 64 k-points) to 25 s (14 atoms, 32 k-points) on 16 vCPUs (AMD EPYC), summing to 76 s.", "PBEsol+U single point, 5 runs (spin-polarised): from 3 s (7 atoms, 25 k-points) to 6 s (14 atoms, 15 k-points) on 4 vCPUs (AMD EPYC), summing to 20 s.", "PBEsol+U search for the lowest filling of the orbitals, 2 runs (spin-polarised, light settings): 2 s (7 atoms, 25 k-points) and 4 s (14 atoms, 15 k-points) on 4 vCPUs (AMD EPYC).", "PBE0 single point, 4 runs (spin-polarised): from 1.8 min (14 atoms, 32 k-points) to 21 min (7 atoms, 64 k-points) on 16 vCPUs, summing to 28 min.", "PBE0 single point, with its SCF unconverged (7 atoms, 64 k-points, spin-polarised): 15 s on 16 vCPUs (AMD EPYC).", "PBE0 relaxation, 2 runs (spin-polarised): 26 s (7 atoms, 64 k-points, 5 steps) and 57 s (14 atoms, 32 k-points, 6 steps) on 16 vCPUs (AMD EPYC).", "r²SCAN single point with band energies, 3 runs (14 atoms, 200 k-points, spin-polarised): from 18 s (bands at 65 k-points) to 22 s (bands at 34 k-points) on 16 vCPUs, summing to 62 s.", "PBE0 single point with band energies (14 atoms, 36 k-points, bands at 4 k-points, spin-polarised): 48 s on 16 vCPUs (Intel Xeon).", "Together these used 9.3 vCPU-hours."]}}